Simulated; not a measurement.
{"formula": "BaW2P2", "space_group": "I4/mmm", "property": "plasma frequency and Fermi velocity", "method": {"name": "r²SCAN", "program": "The DFT code and BoltzTraP2 26.3.1", "known_error": "In our tests on 28 metals, its plasma frequencies missed the measured ones by 13% in the median and were mostly too high, most of all in the magnets Fe and FeSn, at 1.7 and 2.6 times the measured."}, "notes": ["BoltzTraP2 interpolated the bands from 180 irreducible k-points. The sums over the Fermi surface are at 300 K, without spin–orbit coupling. The plasma frequency is Drude's, unscreened. All electrons are taken to have one mean free path λ, which isn't calculated. Correlations that make electrons heavier are left out."], "structure": {"cell": {"a": 3.852, "c": 14.099}, "sites": [["Ba", "2a", 0, 0, 0], ["W", "4d", 0, 0.5, 0.25], ["P", "4e", 0, 0, 0.3631]], "relaxed_in": "r²SCAN", "starting_structure": "a calculated one from the Alexandria database"}, "values": {"plasma_frequency_eV": 2.93, "rms_fermi_velocity_1e5_m_per_s": 4.0, "resistivity_times_mean_free_path_1e-16_ohm_m2": 24.4, "lowest_plasma_frequency_eV": 1.14, "highest_plasma_frequency_eV": 3.5, "resistivity_times_mean_free_path_along_best_axis_1e-16_ohm_m2": 17.4, "resistivity_times_mean_free_path_along_worst_axis_1e-16_ohm_m2": 120}, "ground_state": {"method": "r²SCAN", "program": "dft", "energy_above_hull_meV_per_atom": 79, "magnetic_order": "none"}, "notes_on_the_results": {"notes": ["The plasma frequency is 3.50 eV in the ab plane and 1.14 along c, with a root mean square of 2.93. On their own k-mesh, these sums have 0.43 states per eV and atom at the Fermi level.", "The resistivity times λ is 17.4 × 10⁻¹⁶ Ω m² in the ab plane and 120 along c, with a harmonic mean of 24.4."]}, "run_times": {"this_property": ["r²SCAN single point with band energies, 3 runs (5 atoms, 400 k-points): from 13 s (bands at 87 k-points) to 18 s (bands at 320 k-points) on 4 vCPUs (AMD EPYC), summing to 44 s.", "BoltzTraP2, band interpolation and Boltzmann transport, 2 runs (5 atoms, 5 bands): 4 s (87 irreducible k-points) and 4 s (180 irreducible k-points) on 4 vCPUs (Intel Xeon).", "Together these used 3.5 vCPU-minutes."]}}